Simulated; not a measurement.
{"formula": "Cu8GeS6", "space_group": "Pmn2_1", "property": "large polarons", "method": {"name": "r²SCAN, by Fröhlich's model and Feynman's solution of it, from the band masses, the Born charges and the vibrations at Γ", "program": "dft", "known_error": "In our tests on six simple semiconductors and halides, the electrons' coupling lay within 20% of the value that follows from measurements in five (listed by Devreese, arXiv:cond-mat/0004497) and was half of it in CuCl (whose measured phonon we took from memory), and holes, edges of d or f bands and compounds of Pb, Bi or Po weren't tested."}, "notes": ["Masses are in electron masses, at the polar phonons' energy from each band edge, and α is the Fröhlich coupling. The model leaves out short-range forces, which can trap a carrier whatever its α.", "The remaining notes are on the crystal's structure and ground state.", "r²SCAN puts Cu's and Ag's filled d levels too high, so such a compound's gap is typically 0.6 to 1.1 eV too narrow, and can close."], "caution": "Some of these results are doubtful; see the notes after them.", "values": {"electron_frohlich_coupling": null, "electron_polaron_binding_meV": null, "electron_polaron_mass_m_e": null, "hole_frohlich_coupling": null, "hole_polaron_binding_meV": null, "hole_polaron_mass_m_e": null, "mean_longitudinal_polar_phonon_meV": null}, "structure": {"cell": {"a": 7.007, "b": 6.947, "c": 9.765}, "sites": [["Cu", "2a", 0, 0.1096, 0], ["Cu", "2a", 0, 0.1993, 0.4339], ["Cu", "4b", 0.208, 0.6239, 0.8316], ["Cu", "4b", 0.2348, 0.665, 0.1076], ["Cu", "4b", 0.205, 0.0188, 0.2298], ["Ge", "2a", 0, 0.7482, 0.4828], ["S", "2a", 0, 0.2784, 0.2153], ["S", "2a", 0, 0.512, 0.6352], ["S", "2a", 0, 0.7776, 0.9808], ["S", "2a", 0, 1.0043, 0.6155], ["S", "4b", 0.2396, 0.258, 0.8597]], "relaxed_in": "r²SCAN", "starting_structure": "a measured one from the Crystallography Open Database"}, "ground_state": {"method": "r²SCAN", "program": "dft", "energy_above_hull_meV_per_atom": 71, "magnetic_order": "none"}, "notes_on_the_results": {"notes": ["A polar vibration is so soft that the coupling depends on small errors in the forces. The lowest polar one lies at 41 cm⁻¹, and its kinetic energy is 89% Cu. Adding (2.5 meV)² to the square of each vibration's energy changes the coupling by more than our limit of 8%.", "ε∞ is 9.94 and ε₀ is 16.8, and 1/ε∞ − 1/ε₀, as a mean over directions, is 0.0407. The longitudinal polar modes that screen most lie between 6 and 51 meV. One mean stands for them only roughly. Of all this, only ε∞ counts as a value.", "Electrons, at Γ: the conductivity mass is 0.25, and α uses ⟨√m⟩² = 0.25. Summed over the polar modes, α is 0.64, and with a mean phonon of 16 meV the length √(ħ/2mω) is 30.6 Å. The polaron is bound by 10.3 meV, and its mass is 0.28. None of these numbers for the electrons counts as a value, since they rest on that soft vibration.", "Holes, at Γ: the conductivity mass is 1.1, and α uses ⟨√m⟩² = 1.2. Summed over the polar modes, α is 1.35, and with a mean phonon of 16 meV the length √(ħ/2mω) is 14.3 Å. The polaron is bound by 21.9 meV, and its mass is 1.4. With the band's anisotropy, the coupling is taken to add to the polaron's mass as α = 1.54 would in a round band. By direction and band, the masses run from about 0.66 to 2.6 or more, so one mass stands for them only roughly. None of these numbers for the holes counts as a value, since they rest on that soft vibration.", "With so narrow a calculated gap, ε∞ and a light band's mass can be far off, and the polarons' values with them."]}, "run_times": {"this_property": ["r²SCAN DFPT Γ-point phonons, permittivity and Born charges with their ground state (30 atoms, 72 k-points, further k-points of its own for the field's response): 12 min on 16 vCPUs (Intel Xeon).", "r²SCAN single point with band energies (30 atoms, 72 k-points, bands at 56 k-points): 62 s on 16 vCPUs (Intel Xeon).", "Together these used 3.4 vCPU-hours."]}}